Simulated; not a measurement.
{"formula": "La2RuIr3P4", "space_group": "P-4m2", "property": "Bader charges", "method": {"name": "r²SCAN, with Bader's analysis of the density", "program": "our DFT code", "known_error": "In our tests on over 100 crystals, our DFT code's and VASP's mean charges of an element differed by 0.01 e in the median, and by about 0.3 e at most, in perchlorates, where our DFT code's match a calculation with all the electrons."}, "notes": ["Sites are numbered by element in the order of the structure's list, and are given only where an element's atoms differ by 0.05 e or more.", "A Bader charge is not an oxidation state: in a salt it's usually smaller, and in an alloy it also counts how the atoms share the space.", "Our own script averages the atoms' charges, and gives any maximum of the density on a bond between two like atoms of a non-metal or metalloid to those atoms.", "Electrons between the atoms, as in an electride, count as an atom's unless the density has a maximum there.", "The values leave out spin–orbit coupling."], "structure": {"cell": {"a": 4.215, "c": 9.563}, "sites": [["La", "2g", 0, 0.5, 0.2603], ["Ru", "1a", 0, 0, 0], ["Ir", "1b", 0.5, 0.5, 0], ["Ir", "2g", 0, 0.5, 0.6111], ["P", "1c", 0.5, 0.5, 0.5], ["P", "1d", 0, 0, 0.5], ["P", "2g", 0, 0.5, 0.8692]], "relaxed_in": "r²SCAN", "starting_structure": "a calculated one from the Alexandria database"}, "values": {"mean_charges_e": {"La": 1.59, "Ru": -0.11, "Ir": -0.65, "P": -0.28}, "charges_of_unlike_sites_e": {"Ir1": -0.58, "Ir2": -0.69, "P1": -0.17, "P2": -0.17, "P3": -0.39}, "mean_basin_volumes_Å3": {"La": 19.1, "Ru": 16.7, "Ir": 18.9, "P": 14.6}}, "ground_state": {"method": "r²SCAN", "program": "our DFT code", "energy_above_hull_meV_per_atom": 0, "magnetic_order": "none"}, "run_times": {"this_property": ["Our DFT code, r²SCAN single point with Bader charges (10 atoms, 576 k-points): 45 s on 4 vCPUs (AMD EPYC)."]}}